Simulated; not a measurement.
{"series": "Responses to fields and strains: HfO2 with 2 Al on cation sites and 1 anion vacancy, in a cell of 32 formula units, stress-free", "what_changes": "the dopants' arrangement", "about": "These values are gathered from the members' own records, and the series may have further members that aren't given here. A pair of members is compared in the methods that have both. The methods disagree on it if two put it in opposite orders, each by more than any stated margin, and it's otherwise too close to tell if one is within that margin. Signs are counted likewise. A percentage is null where the mean size is within the margin. Agreement between methods doesn't show that they're right.", "quantities": [{"quantity": "the polar phase's mean static permittivity", "methods_and_checks": ["DFT, for one domain at 0 K, from structures that the learned potential PET-MAD proposed. Each functional has its own relaxations. Against measurements, the static permittivity of stress-free cells in r²SCAN+rVV10 had errors of −31 to +145% (8 values) in HfO2 and its alloys and −11 to +27% (6 values) in ZrO2 and its alloys."], "members": [{"member": "in quasi-random arrangement 1", "r²SCAN+rVV10": 23.1, "r²SCAN": 23.3, "PBEsol": 24.4, "LDA": 23.2, "HSE06": 22.4}, {"member": "in quasi-random arrangement 2", "r²SCAN+rVV10": 21.3, "r²SCAN": 22.5, "PBEsol": 22.6, "LDA": 21.2, "HSE06": 22.0}, {"member": "in quasi-random arrangement 3", "r²SCAN+rVV10": 21.8, "r²SCAN": 22.4, "PBEsol": 23.1, "LDA": 21.8, "HSE06": 21.7}, {"member": "filling adjacent cation planes in turn, normal to the polar phase's b axis", "r²SCAN+rVV10": 21.7, "r²SCAN": 22.5, "PBEsol": 23.0, "LDA": 21.7, "HSE06": 21.8}, {"member": "filling adjacent cation planes in turn, normal to the polar phase's c axis", "r²SCAN+rVV10": 21.2, "r²SCAN": 22.3, "PBEsol": 22.4, "LDA": 21.1, "HSE06": 21.3}], "agreement": {"margin": 0.2, "all methods": {"on_each_member's_sign": {"agree": 5, "disagree": 0}, "on_each_pair's_order": {"agree": 4, "disagree": 1, "too_close_to_tell": 5}}, "r²SCAN against r²SCAN+rVV10": {"on_each_member's_sign": {"agree": 5, "disagree": 0}, "on_each_pair's_order": {"agree": 4, "disagree": 0, "too_close_to_tell": 6}, "mean_difference": 0.78, "mean_absolute_difference_as_percent_of_the_mean_size": 3.6, "mean_absolute_difference_in_changes_between_members_as_percent_of_their_mean_size": 58.1}, "PBEsol against r²SCAN+rVV10": {"on_each_member's_sign": {"agree": 5, "disagree": 0}, "on_each_pair's_order": {"agree": 8, "disagree": 0, "too_close_to_tell": 2}, "mean_difference": 1.28, "mean_absolute_difference_as_percent_of_the_mean_size": 5.9, "mean_absolute_difference_in_changes_between_members_as_percent_of_their_mean_size": 4.7}, "LDA against r²SCAN+rVV10": {"on_each_member's_sign": {"agree": 5, "disagree": 0}, "on_each_pair's_order": {"agree": 8, "disagree": 0, "too_close_to_tell": 2}, "mean_difference": -0.02, "mean_absolute_difference_as_percent_of_the_mean_size": 0.3, "mean_absolute_difference_in_changes_between_members_as_percent_of_their_mean_size": 11.6}, "HSE06 against r²SCAN+rVV10": {"on_each_member's_sign": {"agree": 5, "disagree": 0}, "on_each_pair's_order": {"agree": 6, "disagree": 1, "too_close_to_tell": 3}, "mean_difference": 0.02, "mean_absolute_difference_as_percent_of_the_mean_size": 1.6, "mean_absolute_difference_in_changes_between_members_as_percent_of_their_mean_size": 69.8}}}, {"quantity": "the polar phase's e33, in C/m²", "methods_and_checks": ["DFT, for one domain at 0 K, from structures that the learned potential PET-MAD proposed. Each functional has its own relaxations. Signs are for an axis along the polarisation, as counted from the fluorite structure. This quantity wasn't checked against measurements in HfO2 or ZrO2."], "members": [{"member": "in quasi-random arrangement 1", "r²SCAN+rVV10": -1.47, "r²SCAN": -1.22, "PBEsol": -1.45, "LDA": -1.34, "HSE06": -1.2}, {"member": "in quasi-random arrangement 2", "r²SCAN+rVV10": -1.87, "r²SCAN": -1.96, "PBEsol": -1.82, "LDA": -1.9, "HSE06": -2.06}, {"member": "in quasi-random arrangement 3", "r²SCAN+rVV10": -1.69, "r²SCAN": -1.55, "PBEsol": -1.62, "LDA": -1.55, "HSE06": -1.56}, {"member": "filling adjacent cation planes in turn, normal to the polar phase's b axis", "r²SCAN+rVV10": -1.62, "r²SCAN": -1.58, "PBEsol": -1.59, "LDA": -1.65, "HSE06": -1.65}, {"member": "filling adjacent cation planes in turn, normal to the polar phase's c axis", "r²SCAN+rVV10": -1.42, "r²SCAN": -1.56, "PBEsol": -1.31, "LDA": -1.36, "HSE06": -1.5}], "agreement": {"margin": 0.015, "all methods": {"on_each_member's_sign": {"agree": 5, "disagree": 0}, "on_each_pair's_order": {"agree": 7, "disagree": 2, "too_close_to_tell": 1}}, "r²SCAN against r²SCAN+rVV10": {"on_each_member's_sign": {"agree": 5, "disagree": 0}, "on_each_pair's_order": {"agree": 7, "disagree": 2, "too_close_to_tell": 1}, "mean_difference": 0.04, "mean_absolute_difference_as_percent_of_the_mean_size": 8.2, "mean_absolute_difference_in_changes_between_members_as_percent_of_their_mean_size": 90.2}, "PBEsol against r²SCAN+rVV10": {"on_each_member's_sign": {"agree": 5, "disagree": 0}, "on_each_pair's_order": {"agree": 10, "disagree": 0}, "mean_difference": 0.056, "mean_absolute_difference_as_percent_of_the_mean_size": 3.5, "mean_absolute_difference_in_changes_between_members_as_percent_of_their_mean_size": 19.6}, "LDA against r²SCAN+rVV10": {"on_each_member's_sign": {"agree": 5, "disagree": 0}, "on_each_pair's_order": {"agree": 8, "disagree": 2}, "mean_difference": 0.054, "mean_absolute_difference_as_percent_of_the_mean_size": 4.8, "mean_absolute_difference_in_changes_between_members_as_percent_of_their_mean_size": 44.6}, "HSE06 against r²SCAN+rVV10": {"on_each_member's_sign": {"agree": 5, "disagree": 0}, "on_each_pair's_order": {"agree": 8, "disagree": 2}, "mean_difference": 0.02, "mean_absolute_difference_as_percent_of_the_mean_size": 8.7, "mean_absolute_difference_in_changes_between_members_as_percent_of_their_mean_size": 100.9}}}, {"quantity": "the polar phase's d33 with its plane clamped, in pm/V", "methods_and_checks": ["DFT, for one domain at 0 K, from structures that the learned potential PET-MAD proposed. Each functional has its own relaxations. Signs are for an axis along the polarisation, as counted from the fluorite structure. This quantity wasn't checked against measurements in HfO2 or ZrO2."], "members": [{"member": "in quasi-random arrangement 1", "r²SCAN+rVV10": -4.12, "r²SCAN": -3.17, "PBEsol": -4.29, "LDA": -3.41, "HSE06": -3.04}, {"member": "in quasi-random arrangement 2", "r²SCAN+rVV10": -4.98, "r²SCAN": -5.32, "PBEsol": -5.1, "LDA": -5.15, "HSE06": -5.63}, {"member": "in quasi-random arrangement 3", "r²SCAN+rVV10": -4.39, "r²SCAN": -3.92, "PBEsol": -4.41, "LDA": -3.93, "HSE06": -3.89}, {"member": "filling adjacent cation planes in turn, normal to the polar phase's b axis", "r²SCAN+rVV10": -4.19, "r²SCAN": -4.27, "PBEsol": -4.3, "LDA": -4.17, "HSE06": -4.56}, {"member": "filling adjacent cation planes in turn, normal to the polar phase's c axis", "r²SCAN+rVV10": -3.54, "r²SCAN": -4.15, "PBEsol": -3.39, "LDA": -3.37, "HSE06": -3.85}], "agreement": {"margin": 0.05, "all methods": {"on_each_member's_sign": {"agree": 5, "disagree": 0}, "on_each_pair's_order": {"agree": 6, "disagree": 3, "too_close_to_tell": 1}}, "r²SCAN against r²SCAN+rVV10": {"on_each_member's_sign": {"agree": 5, "disagree": 0}, "on_each_pair's_order": {"agree": 7, "disagree": 3}, "mean_difference": 0.078, "mean_absolute_difference_as_percent_of_the_mean_size": 11.5, "mean_absolute_difference_in_changes_between_members_as_percent_of_their_mean_size": 124.8}, "PBEsol against r²SCAN+rVV10": {"on_each_member's_sign": {"agree": 5, "disagree": 0}, "on_each_pair's_order": {"agree": 9, "disagree": 0, "too_close_to_tell": 1}, "mean_difference": -0.054, "mean_absolute_difference_as_percent_of_the_mean_size": 2.7, "mean_absolute_difference_in_changes_between_members_as_percent_of_their_mean_size": 23.5}, "LDA against r²SCAN+rVV10": {"on_each_member's_sign": {"agree": 5, "disagree": 0}, "on_each_pair's_order": {"agree": 8, "disagree": 1, "too_close_to_tell": 1}, "mean_difference": 0.238, "mean_absolute_difference_as_percent_of_the_mean_size": 7.2, "mean_absolute_difference_in_changes_between_members_as_percent_of_their_mean_size": 69.8}, "HSE06 against r²SCAN+rVV10": {"on_each_member's_sign": {"agree": 5, "disagree": 0}, "on_each_pair's_order": {"agree": 7, "disagree": 2, "too_close_to_tell": 1}, "mean_difference": 0.05, "mean_absolute_difference_as_percent_of_the_mean_size": 13.7, "mean_absolute_difference_in_changes_between_members_as_percent_of_their_mean_size": 137.5}}}, {"quantity": "the tetragonal phase's mean static permittivity", "methods_and_checks": ["DFT, for one domain at 0 K, from structures that the learned potential PET-MAD proposed. Each functional has its own relaxations. Against measurements, the static permittivity of stress-free cells in r²SCAN+rVV10 had errors of −31 to +145% (8 values) in HfO2 and its alloys and −11 to +27% (6 values) in ZrO2 and its alloys."], "members": [{"member": "in quasi-random arrangement 1", "note": "In every method the tetragonal cell has distorted with the cell's own period, and only 46 to 50% of the Hf and Zr that could have eight bonds keep them. That can halve its permittivity.", "r²SCAN+rVV10": 28.7, "r²SCAN": 29.8, "PBEsol": 31.0, "LDA": 28.9, "HSE06": 29.0}, {"member": "in quasi-random arrangement 2", "note": "In every method the tetragonal cell has distorted with the cell's own period, and only 46 to 50% of the Hf and Zr that could have eight bonds keep them. That can halve its permittivity.", "r²SCAN+rVV10": 32.5, "r²SCAN": 33.5, "PBEsol": 35.2, "LDA": 34.4, "HSE06": 32.5}, {"member": "in quasi-random arrangement 3", "note": "In every method the tetragonal cell has distorted with the cell's own period, and only 46 to 50% of the Hf and Zr that could have eight bonds keep them. That can halve its permittivity.", "r²SCAN+rVV10": 28.7, "r²SCAN": 29.8, "PBEsol": 31.0, "LDA": 28.9, "HSE06": 29.0}, {"member": "filling adjacent cation planes in turn, normal to the polar phase's b axis", "note": "In r²SCAN, PBEsol and HSE06 the tetragonal cell has distorted with the cell's own period, and only 65 to 72% of the Hf and Zr that could have eight bonds keep them. That can halve its permittivity. The other methods are in a less distorted form. In r²SCAN+rVV10 the tetragonal cell would deform if it were wholly free, so its permittivity is only that of a held cell. The other methods weren't tested for that. The tetragonal phase's ions don't respond linearly to fields of ±1 MV/cm in r²SCAN+rVV10, so its linear values may hold only for much smaller ones.", "PBEsol": 41.5, "LDA": 42.8, "HSE06": 34.9}, {"member": "filling adjacent cation planes in turn, normal to the polar phase's c axis", "note": "In every method the tetragonal cell has distorted with the cell's own period, and only 42% of the Hf and Zr that could have eight bonds keep them. That can halve its permittivity.", "r²SCAN+rVV10": 26.5, "r²SCAN": 27.7, "PBEsol": 28.2, "LDA": 26.7, "HSE06": 26.9}]}, {"quantity": "the monoclinic phase's mean static permittivity", "methods_and_checks": ["DFT, for one domain at 0 K, from structures that the learned potential PET-MAD proposed. Each functional has its own relaxations. Against measurements, the static permittivity of stress-free cells in r²SCAN+rVV10 had errors of −31 to +145% (8 values) in HfO2 and its alloys and −11 to +27% (6 values) in ZrO2 and its alloys."], "members": [{"member": "in quasi-random arrangement 1", "r²SCAN+rVV10": 17.0, "r²SCAN": 17.3, "PBEsol": 17.8, "LDA": 17.2, "HSE06": 16.7}, {"member": "in quasi-random arrangement 2", "r²SCAN+rVV10": 17.2, "r²SCAN": 17.3, "PBEsol": 18.2, "LDA": 17.6, "HSE06": 16.6}, {"member": "in quasi-random arrangement 3", "r²SCAN+rVV10": 17.1, "r²SCAN": 17.5, "PBEsol": 18.3, "LDA": 17.5, "HSE06": 16.9}, {"member": "filling adjacent cation planes in turn, normal to the polar phase's b axis", "r²SCAN+rVV10": 17.5, "r²SCAN": 17.6, "PBEsol": 18.4, "LDA": 17.4, "HSE06": 16.9}, {"member": "filling adjacent cation planes in turn, normal to the polar phase's c axis", "r²SCAN+rVV10": 17.6, "r²SCAN": 17.6, "PBEsol": 18.6, "LDA": 18.2, "HSE06": 16.9}], "agreement": {"margin": 0.2, "all methods": {"on_each_member's_sign": {"agree": 5, "disagree": 0}, "on_each_pair's_order": {"agree": 1, "disagree": 0, "too_close_to_tell": 9}}, "r²SCAN against r²SCAN+rVV10": {"on_each_member's_sign": {"agree": 5, "disagree": 0}, "on_each_pair's_order": {"agree": 4, "disagree": 0, "too_close_to_tell": 6}, "mean_difference": 0.18, "mean_absolute_difference_as_percent_of_the_mean_size": 1.0, "mean_absolute_difference_in_changes_between_members_as_percent_of_their_mean_size": 62.5}, "PBEsol against r²SCAN+rVV10": {"on_each_member's_sign": {"agree": 5, "disagree": 0}, "on_each_pair's_order": {"agree": 4, "disagree": 0, "too_close_to_tell": 6}, "mean_difference": 0.98, "mean_absolute_difference_as_percent_of_the_mean_size": 5.7, "mean_absolute_difference_in_changes_between_members_as_percent_of_their_mean_size": 56.2}, "LDA against r²SCAN+rVV10": {"on_each_member's_sign": {"agree": 5, "disagree": 0}, "on_each_pair's_order": {"agree": 3, "disagree": 0, "too_close_to_tell": 7}, "mean_difference": 0.3, "mean_absolute_difference_as_percent_of_the_mean_size": 2.0, "mean_absolute_difference_in_changes_between_members_as_percent_of_their_mean_size": 100.0}, "HSE06 against r²SCAN+rVV10": {"on_each_member's_sign": {"agree": 5, "disagree": 0}, "on_each_pair's_order": {"agree": 2, "disagree": 0, "too_close_to_tell": 8}, "mean_difference": -0.48, "mean_absolute_difference_as_percent_of_the_mean_size": 2.8, "mean_absolute_difference_in_changes_between_members_as_percent_of_their_mean_size": 81.2}}}]}